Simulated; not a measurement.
{"formula": "Au4GeP10", "space_group": "R3m", "property": "relaxed structure and formation energy", "method": {"name": "r²SCAN", "program": "our DFT code", "known_error": "On compounds other than oxides and halides in our tests, it missed measured formation enthalpies by 0.06 eV per atom and volumes by 1.6% on average. Its competing phases and elements may have used any of our builds. Put on one zero, their energies agreed within 0.13 meV per atom in nine of ten, but about one magnetic run in fifty ended in another state."}, "notes": ["A learned potential took the relaxation's first steps, and DFT finished it. No distortion of lower symmetry was looked for, except any that an order of spins or orbitals brings, so the crystal may be unstable against one.", "The values with spin–orbit coupling rest on a further run, with no atom moved. All the others leave it out. In our tests on six compounds, our DFT code and VASP differed by 0.01 eV per atom on average in the coupling's effect on the formation energy.", "The hull is built from a list of measured and predicted phases of these elements, in the same method. Most of those were relaxed by a learned potential and then loosely by DFT, which in a few left the potential's cell as it was.", "In our tests the cohesive energies of 22 transition metals missed by 0.4 eV per atom on average, and a compound carries its elements' errors in proportion.", "The states at the Fermi level are averaged over about 0.1 eV.", "A label such as Au1 counts that element's sites, in the structure's order.", "The formation energy is relative to fcc Au, diamond Ge and black P (measured enthalpies usually start from red P or else from white P, which lies higher).", "Our list of phases has no other structure of this formula, so none was compared."], "values": {"formation_energy_eV_per_atom": -0.087, "energy_above_hull_meV_per_atom": 35, "cohesive_energy_eV_per_atom": 3.52, "band_gap_eV": 0.0, "states_at_fermi_level_per_eV_per_atom": 0.1, "unenhanced_sommerfeld_coefficient_mJ_per_K2_per_mol_of_atoms": 0.23, "density_g_per_cm3": 6.82, "volume_Å3_per_atom": 19.01, "magnetic_order": "none", "formation_energy_with_spin_orbit_eV_per_atom": -0.099, "band_gap_with_spin_orbit_eV": 0.0, "states_at_fermi_level_with_spin_orbit_per_eV_per_atom": 0.1, "dimensions_of_bonding": 3, "is_polar": true, "nearest_neighbours_Å": {"P–P": 2.17, "Au–P": 2.37, "Ge–P": 2.65}, "neighbours": {"Au1": "4 P at 2.37 Å [AuP₄ tetrahedron]", "Au2": "3 P (2 at 2.47 and 1 at 2.52 Å), 1 Ge at 2.71 Å and 2 Au at 2.91 Å", "Ge": "3 P at 2.65 Å and 3 Au at 2.71 Å", "P1 and P4": "3 P at 2.17 to 2.19 Å and 1 Au at 2.37 Å", "P2": "2 P at 2.19 Å (107° apart), 1 Au at 2.52 Å and 1 Ge at 2.65 Å", "P3": "2 P at 2.17 and 2.19 Å (108° apart) and 2 Au at 2.47 Å"}, "lowest_mixture_of_other_formulas": [{"formula": "Au2P3", "space_group": "C2/m", "share_of_atoms": 0.412, "formation_energy_eV_per_atom": -0.166, "structure_is_from": "the Materials Project"}, {"formula": "AuP10", "space_group": "P-1", "share_of_atoms": 0.388, "formation_energy_eV_per_atom": -0.045, "structure_is_by_analogy": true}, {"formula": "AuGeP", "space_group": "Cc", "share_of_atoms": 0.2, "formation_energy_eV_per_atom": -0.181, "structure_is_from": "our own calculations"}], "energy_above_that_mixture_meV_per_atom": 35}, "structure": {"cell": {"a": 7.347, "c": 18.295}, "sites": [["Au", "3a", 0, 0, 0], ["Au", "9b", 0.132, 0.868, 0.4663], ["Ge", "3a", 0, 0, 0.5824], ["P", "3a", 0, 0, 0.1296], ["P", "9b", 0.1613, 0.8387, 0.3302], ["P", "9b", 0.1713, 0.8287, 0.8338], ["P", "9b", 0.1737, 0.8263, 0.9533]], "relaxed_in": "r²SCAN", "before_relaxation": {"source": "a guess, made by putting other elements into a structure that a learned potential had relaxed, and scaling its cell", "space_group": "R3m", "cell": {"a": 7.445, "c": 18.609}, "sites": [["Au", "3a", 0, 0, 0], ["Au", "9b", 0.1378, 0.8622, 0.4617], ["Ge", "3a", 0, 0, 0.5847], ["P", "3a", 0, 0, 0.1308], ["P", "9b", 0.1548, 0.8452, 0.3276], ["P", "9b", 0.1744, 0.8256, 0.8339], ["P", "9b", 0.1752, 0.8248, 0.9497]]}}, "notes_on_the_results": {"notes": ["Through its 4 P, Au1 shares no corner. Through its 3 P, Au2 shares corners with 2 Au (Au–P–Au 127°) and 1 Ge. Through its 3 P, Ge shares corners with 3 Au.", "The relaxed crystal is itself among the listed phases, one built by analogy with a form of Cu₄SnP₁₀.", "No moments survive from a start with parallel spins."]}, "run_times": {"relaxation_and_ground_state": ["The learned potential PET-MAD, first guess at the structure, which DFT may not use (15 atoms): 15 s on 4 vCPUs (AMD EPYC).", "Our DFT code, r²SCAN single point, 3 runs (15 atoms): from 13 s (5×5×5 k-mesh, light settings) to 23 s (5×5×5 k-mesh, spin-polarised, light settings) on 4 vCPUs (AMD EPYC), summing to 54 s.", "Our DFT code, r²SCAN single point (15 atoms, 7×7×7 k-mesh): 11 s on 16 vCPUs (AMD EPYC).", "Our DFT code, r²SCAN relaxation, 2 runs (15 atoms): 15 s (5×5×5 k-mesh, 7 steps) and 28 s (7×7×7 k-mesh, 6 steps) on 16 vCPUs (AMD EPYC).", "Our DFT code, r²SCAN single point with band energies (15 atoms, 196 k-points, bands at 101 k-points): 23 s on 16 vCPUs (AMD EPYC).", "Our DFT code, r²SCAN single point with density of states (15 atoms, 4×4×4 k-mesh, 8×8×8 k-mesh for the density of states): 12 s on 16 vCPUs (AMD EPYC).", "Our DFT code, r²SCAN+SOC single point with density of states (15 atoms, 4×4×4 k-mesh, 8×8×8 k-mesh for the density of states): 38 s on 16 vCPUs (AMD EPYC).", "Together these used 38 vCPU-minutes."]}}